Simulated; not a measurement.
{"reaction": "GeH2(NMe2)2 → GeH2(NMe2) + NMe2", "what": "Loss of NMe2 from bis(dimethylamino)germane as a radical, in the gas", "ligands": {"NMe2": "dimethylamido"}, "about": "Each species is calculated as one uncharged molecule in vacuum, in its lowest form found, whatever its form in a real solid, liquid or vapour. Molecules are chosen to fill series, and some have never been made.", "series": ["Loss of NMe2 from MH2(NMe2)2 as a radical, in the gas", "Loss of X from GeH2X2 as a radical, in the gas", "Loss of NMe2 from Ge(NMe2)2Z2 as a radical, in the gas", "Loss of NMe2 from Ge(NMe2)ₙH₄₋ₙ as a radical, in the gas"], "method": {"program": "The DFT code, in Gaussian basis sets, with all electrons and scalar relativity (X2C).", "structures": "Shapes, conformers and spins were searched with the learned potential OrbMol-v2. The lowest few of each spin were then relaxed in PBE0-D3(BJ), which also gave the harmonic vibrations. That used x2c-TZVPPall on C and H, and the energies' basis on other atoms.", "energies": "Single points on those structures, each with a search for lower electronic states, in x2c-TZVPPall (quadruple zeta from K on) with added diffuse functions, and with no counterpoise correction. Open shells are unrestricted, and so is a singlet where that lowers it. Each species has the spin that is lowest in ωB97M-V, which is the main method. ωB97M(2) is a double hybrid.", "CCSD(T)": "On restricted Hartree–Fock orbitals, in x2c-TZVPPall, plus MP2's change on going to x2c-QZVPPall with added diffuse functions. Hf to Hg instead have cc-pwCVTZ-PP and cc-pwCVQZ-PP, with core potentials. The valence is correlated, with any shells just under it, and the rest is frozen. It isn't extrapolated to a complete basis.", "thermal_terms": "An ideal gas at 1 bar, of rigid rotors with PBE0-D3(BJ)'s unscaled harmonic vibrations. The entropy of modes under about 100 cm⁻¹ is damped by Grimme's formula. Only one conformer counts, so entropies and free energies of floppy molecules are rough. All the methods share these terms, and the spin–orbit shift.", "charges_and_bond_orders": "Intrinsic charges and spin populations come from the DFT code's own form of intrinsic atomic orbitals, and bond orders are Wiberg–Mayer indices in similar orbitals.", "spin_orbit_coupling": "Only degenerate radicals' first-order lowering is counted, from their PBE0 orbitals, or for a free atom from the DFT code's built-in PBE atom."}, "check_against_measurements": "This reaction counts as unchecked, as the check had too few cases like it. On 36 measured main-group bond enthalpies (nearly all to H, halogens or alkyls, and none of them to Ga or In), ωB97M-V is off by a mean of 10 kJ/mol (3.1%), and passes the marks that were set beforehand.", "check_of_the_search": "Of 139 random reactions that were searched again, with 2.5 times the effort and other random starts, 0 of 263 species and 2 of 32 saddles came out over 4 kJ/mol lower. The largest fall in a barrier was 41 kJ/mol (13%). The reaction enthalpies moved by a mean of 0.1 kJ/mol (0.04%). That leaves out 1 whose repeat hadn't ended.", "products_less_reactants": {"enthalpy_at_298_K_kJ_per_mol": {"ωB97M-V": 290.3, "PBE0-D3(BJ)": 276.0, "r²SCAN-D4": 257.7, "ωB97M(2)": 302.7, "CCSD(T)": 302.7}, "agreement": "The 5 values agree on its sign. They span 45 kJ/mol, or 16% of ωB97M-V's.", "its_parts_kJ_per_mol": {"ωB97M-V electronic energy": 304.8, "spin–orbit shift": 0.0, "PBE0-D3(BJ) zero-point energy": -17.4, "heating to 298 K": 2.9}, "PBE0-D3(BJ)_entropy_at_298_K_J_per_mol_K": 196, "ωB97M-V_Gibbs_energy_at_1_bar_kJ_per_mol": {"298 K": 232, "500 K": 191, "700 K": 150}, "D3(BJ)_dispersion's_part_of_PBE0's_value_kJ_per_mol": 12.9}, "the_broken_bond_in_PBE0-D3(BJ)": {"ligand": "NMe2", "distances_Å": {"Ge–N": 1.826}, "bond_order": 0.87, "relaxed_force_constant_N_per_m": 328, "ligand's_intrinsic_charge_e": -0.31, "ligand's_Bader_charge_e": -0.54, "electronic_energy_to_part_the_unrelaxed_fragments_kJ_per_mol": 315, "their_relaxation_afterwards_kJ_per_mol": {"the rest": -24, "the ligand": -2}}, "ceilings_on_the_rate": {"method": "A rough ceiling, as no path was searched: the equilibrium constant, times the rate at which the two products would rejoin if every collision of hard spheres 5 Å across did so, and at most kT/h. A barrier to rejoining, a change of spin or the need to line up makes the real rate lower, perhaps by powers of ten. It's the forward rate alone, in the high-pressure limit, so a small molecule at a reactor's pressure can be far slower, and a surface far faster. The rates aren't checked against measurements, and an error of 10 kJ/mol changes one 8-fold at 300 °C. The methods share their entropies, whose error can be tenfold too, and isn't in the spread.", "200 °C": {"log10_of_the_rate_per_s": {"ωB97M-V": -11.8, "PBE0-D3(BJ)": -10.2, "r²SCAN-D4": -8.2, "ωB97M(2)": -13.2, "CCSD(T)": -13.2}, "spread_across_methods_in_powers_of_ten": 5.0, "in_ωB97M-V": {"set_by": "the products' parting", "ΔH_kJ_per_mol": 289, "log10_of_the_prefactor_of_exp(−ΔH/RT)_per_s": 20.1}}, "300 °C": {"log10_of_the_rate_per_s": {"ωB97M-V": -6.2, "PBE0-D3(BJ)": -4.9, "r²SCAN-D4": -3.2, "ωB97M(2)": -7.3, "CCSD(T)": -7.4}, "spread_across_methods_in_powers_of_ten": 4.1, "in_ωB97M-V": {"set_by": "the products' parting", "ΔH_kJ_per_mol": 289, "log10_of_the_prefactor_of_exp(−ΔH/RT)_per_s": 20.1}}, "400 °C": {"log10_of_the_rate_per_s": {"ωB97M-V": -2.3, "PBE0-D3(BJ)": -1.2, "r²SCAN-D4": 0.2, "ωB97M(2)": -3.3, "CCSD(T)": -3.3}, "spread_across_methods_in_powers_of_ten": 3.5, "in_ωB97M-V": {"set_by": "the products' parting", "ΔH_kJ_per_mol": 288, "log10_of_the_prefactor_of_exp(−ΔH/RT)_per_s": 20.0}}}, "species": [{"species": "GeH2(NMe2)2", "name": "bis(dimethylamino)germane", "formula": "C4H14GeN2", "spin": "singlet", "starts_relaxed": {"by the learned potential": 32, "by DFT, until clearly higher": 3}, "in_PBE0-D3(BJ)": {"bonds_to_the_centre": [{"ligand": "H", "count": 2, "distances_Å": {"Ge–H": 1.539}, "bond_order": 0.89, "relaxed_force_constant_N_per_m": 253, "ligand's_intrinsic_charge_e": -0.13}, {"ligand": "NMe2", "count": 2, "distances_Å": {"Ge–N": 1.826}, "bond_order": 0.87, "relaxed_force_constant_N_per_m": 328, "ligand's_intrinsic_charge_e": -0.31}], "angles_degrees": {"H–Ge–H": [111], "H–Ge–N": [105, 115, 116], "N–Ge–N": [105]}, "centre's_charge_e": {"intrinsic": 0.89, "Bader": 1.81}, "dipole_moment_D": 0.09, "highest_filled_level_eV": -6.07, "orbital_gap_eV": 5.85, "zero_point_energy_kJ_per_mol": 472.4, "entropy_at_298_K_J_per_mol_K": 421, "strongest_harmonic_infrared_bands_[cm⁻¹,km/mol]": [[773, 230], [998, 150], [2089, 304], [2957, 445], [3030, 193]], "atoms_Å": "Ge 0.000 0.000 0.000; H -1.403 0.499 -0.391; H 0.945 1.176 0.307; C 0.180 -0.432 2.777; N 0.072 -1.060 1.485; C -0.744 -2.250 1.495; H -0.792 -0.134 3.200; H 0.647 -1.120 3.493; H 0.809 0.458 2.718; H -0.782 -2.685 0.495; H -1.776 -2.062 1.831; H -0.312 -2.998 2.170; C 1.826 -1.679 -1.300; N 0.515 -1.082 -1.379; C 0.134 -0.719 -2.720; H 1.857 -2.600 -1.892; H 2.624 -1.018 -1.676; H 2.056 -1.939 -0.265; H 0.826 -0.003 -3.191; H 0.106 -1.610 -3.358; H -0.864 -0.277 -2.727"}}, {"species": "GeH2(NMe2)", "name": "(dimethylamido)dihydridogermanium", "formula": "C2H8GeN", "spin": "doublet", "⟨S²⟩_in_ωB97M-V": 0.755, "starts_relaxed": {"by the learned potential": 24, "by DFT, until clearly higher": 1}, "in_PBE0-D3(BJ)": {"bonds_to_the_centre": [{"ligand": "H", "count": 2, "distances_Å": {"Ge–H": 1.548}, "bond_order": 0.95, "relaxed_force_constant_N_per_m": 239, "ligand's_intrinsic_charge_e": -0.09}, {"ligand": "NMe2", "count": 1, "distances_Å": {"Ge–N": 1.838}, "bond_order": 1.07, "relaxed_force_constant_N_per_m": 315, "ligand's_intrinsic_charge_e": -0.18}], "angles_degrees": {"H–Ge–H": [110], "H–Ge–N": [104]}, "centre's_charge_e": {"intrinsic": 0.36, "Bader": 1.11}, "centre's_intrinsic_spin_population": 0.64, "dipole_moment_D": 1.41, "highest_filled_level_eV": -5.31, "orbital_gap_eV": 2.96, "zero_point_energy_kJ_per_mol": 252.2, "entropy_at_298_K_J_per_mol_K": 338, "strongest_harmonic_infrared_bands_[cm⁻¹,km/mol]": [[818, 90], [2005, 142], [2054, 207], [2985, 188], [3038, 73]], "atoms_Å": "Ge 0.000 0.000 0.000; H 0.002 0.664 1.398; H -0.798 0.871 -1.001; C 2.064 0.013 -1.961; N 1.742 0.162 -0.565; C 2.823 -0.195 0.316; H 2.341 -1.017 -2.223; H 2.913 0.657 -2.219; H 1.217 0.309 -2.581; H 2.530 -0.052 1.357; H 3.692 0.443 0.119; H 3.145 -1.238 0.189"}}, {"species": "NMe2", "name": "dimethylaminyl radical", "formula": "C2H6N", "smiles": "C[N]C", "spin": "doublet", "⟨S²⟩_in_ωB97M-V": 0.754}], "run_times": ["search over shapes, conformers and spins, with the learned potential OrbMol-v2, 3 runs (9 to 21 atoms): 11 to 179 s each on 4 vCPUs (AMD EPYC).", "PBE0-D3(BJ) relaxations and vibrations, in the DFT code (21 atoms): 297 s on 8 vCPUs (AMD EPYC).", "single points in four functionals, with PBE0's charges and bond orders, in the DFT code (21 atoms): 120 s on 8 vCPUs (AMD EPYC).", "PBE0-D3(BJ) relaxations and vibrations, in the DFT code, 2 runs (9 to 12 atoms): 16 to 170 s each on 4 vCPUs (AMD EPYC).", "single points in four functionals, with PBE0's charges and bond orders, in the DFT code, 2 runs (9 to 12 atoms): 31 to 87 s each on 4 vCPUs (AMD EPYC).", "CCSD(T) in a triple-zeta basis, and MP2 in a quadruple-zeta one, in the DFT code, 2 runs (12 to 21 atoms): 140 to 562 s each on 16 vCPUs (AMD EPYC).", "CCSD(T) in a triple-zeta basis, and MP2 in a quadruple-zeta one, in the DFT code (9 atoms): 28 s on 8 vCPUs (AMD EPYC).", "PBE0-D3(BJ) single points of the two unrelaxed fragments, in the DFT code (12 atoms): 10 s on 4 vCPUs (AMD EPYC)."]}